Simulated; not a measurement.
{"formula": "RhPdGe2", "space_group": "P2_1/m", "property": "Bader charges", "method": {"name": "r²SCAN, with Bader's analysis of the density", "program": "our DFT code", "known_error": "In our tests on over 100 crystals, our DFT code's and VASP's mean charges of an element differed by 0.01 e in the median, and by about 0.3 e at most, in perchlorates, where our DFT code's match a calculation with all the electrons."}, "notes": ["A Bader charge is not an oxidation state: in a salt it's usually smaller, and in an alloy it also counts how the atoms share the space.", "Our own script averages the atoms' charges, and gives any maximum of the density on a bond between two like atoms of a non-metal or metalloid to those atoms.", "Electrons between the atoms, as in an electride, count as an atom's unless the density has a maximum there."], "structure": {"cell": {"a": 5.637, "b": 3.508, "c": 6.315, "beta": 90.48}, "sites": [["Rh", "2e", 0.002, 0.25, 0.3033], ["Pd", "2e", 0.5028, 0.25, 0.1963], ["Ge", "2e", 0.1758, 0.25, 0.9252], ["Ge", "2e", 0.7011, 0.25, 0.5767]], "relaxed_in": "r²SCAN", "starting_structure": "a calculated one from the Open Quantum Materials Database"}, "values": {"mean_charges_e": {"Rh": -0.45, "Pd": -0.34, "Ge": 0.4}, "mean_basin_volumes_Å3": {"Rh": 16.6, "Pd": 17.0, "Ge": 14.4}}, "ground_state": {"method": "r²SCAN", "program": "our DFT code", "energy_above_hull_meV_per_atom": 0, "magnetic_order": "none"}, "run_times": {"this_property": ["Our DFT code, r²SCAN single point with Bader charges (8 atoms, 672 k-points): 32 s on 16 vCPUs (Intel Xeon)."]}}